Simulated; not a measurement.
{"formula": "MgCdTe2", "space_group": "P-4m2", "property": "point defect", "of": {"defect": "Mn on Mg's site"}, "method": {"name": "HSE06 supercell at one k-point, with the atoms held where r²SCAN+rVV10 left them after a search in PBEsol, and corrected for its size", "program": "VASP 6.6.1, with our DFT code for the band gap and the permittivities, and pydefect 0.10.1 for the correction", "known_error": "Twelve levels of V to Ni in five semiconductors, none an oxide or halide, lay 0.2 eV too near the valence band on average and up to 0.75."}, "notes": ["Charges from +3 to −3 were calculated, in a supercell of 48 atoms whose images lie 12.1 Å apart. There, at one mean-value k-point, away from Γ, VASP relaxed 36 defect structures with PBEsol, and then, with r²SCAN+rVV10, the best at each charge that the defect held. A relaxation stops, often at its first step in the second functional, once it is predicted to gain under 4 meV more in the first or 8 meV in the second, and that gain is counted. One that runs out of steps may have up to 50 meV left. The size correction (after Kumagai and Oba) uses a static permittivity of 8.6 to 8.7 by axis.", "Where Mn has a partly filled d or f shell, its levels are less sure, since its structures and spins come from semilocal functionals, and a hybrid too can misplace such a shell.", "Only the nearest neighbours are listed, so longer bonds may be left out.", "The remaining notes are on the crystal's structure and ground state.", "The gap in r²SCAN+rVV10 is typically 20 to 30% too narrow, by our tests.", "With spin–orbit coupling a gap in r²SCAN+rVV10 is usually too narrow, so it needn't be nearer the real one than the gap without."], "structure": {"cell": {"a": 4.589, "c": 6.454}, "sites": [["Mg", "1a", 0, 0, 0], ["Cd", "1c", 0.5, 0.5, 0.5], ["Te", "2g", 0, 0.5, 0.2445]], "relaxed_in": "r²SCAN+rVV10", "starting_structure": "a calculated one from the Materials Project"}, "values": {"host_band_gap_eV": 2.37, "stable_charges": [0], "transition_levels": []}, "ground_state": {"method": "r²SCAN+rVV10", "program": "our DFT code", "energy_above_hull_meV_per_atom": 3, "magnetic_order": "none"}, "notes_on_the_results": {"notes": ["VASP then ran HSE06 on four of the defect's structures and on the perfect cell, with the atoms held. Those are the states that were stable in r²SCAN or might become so, with any other spin that lay lowest in PBEsol but that neither of the two could hold, and the hybrid hasn't tested any other charge. The valence-band top is the perfect cell's highest level, moved by r²SCAN's step from its k-point to the true top, and the gap of 2.4 eV is HSE06's by our DFT code. These values leave out spin–orbit coupling, which narrows the ground state's gap by 0.25 eV.", "The defect is neutral at every Fermi level, with no level found in the gap. No positive state was found to be stable in the gap. No negative state was found to be stable in the gap.", "Counting from the valence-band top, the study from r²SCAN+rVV10's energies, in the same gap, has no level in the gap.", "At a charge of 0, with five unpaired electrons and 99% of the atoms' spin on one Mn, it has 4 Te at 2.74 Å, where Mg had 4 Te at 2.78 Å.", "In HSE06 some of the charge is in a band at a charge of +2, +1 and −3, so those are left out."]}, "run_times": {"this_property": ["Our DFT code, r²SCAN single point, 2 runs (4 atoms): 6 s (64 k-points) and 6 s (256 k-points) on 4 vCPUs (AMD EPYC).", "Our DFT code, r²SCAN single point with band energies, 3 runs (4 atoms): from 4 s (245 k-points, bands at 4 k-points) to 9 s (64 k-points, bands at 66 k-points) on 4 vCPUs, summing to 19 s.", "Our DFT code, HSE06 single point with band energies (4 atoms, 64 k-points, bands at 1 k-point): 11 s on 16 vCPUs (AMD EPYC).", "Our DFT code, r²SCAN DFPT Γ-point phonons, permittivity and Born charges with their ground state (4 atoms, 108 k-points, further k-points of its own for the field's response): 1.9 min on 4 vCPUs (Intel Xeon Platinum 8259CL).", "pydefect, finite-size charge corrections, 44 runs: 2 to 4 s each on 4 vCPUs, summing to 1.8 min.", "Its runs, timed or not, include those on the perfect crystal, and the semilocal search for the defect's structures."]}}